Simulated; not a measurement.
{"material": "amorphous In₅₅Sn₂₈Ga₁₇ oxide", "family": "amorphous oxide semiconductors", "design": {"base": "In", "second": "Sn", "second_percent": 28, "third": "Ga", "third_percent": 17, "fourth": null, "fourth_percent": 0}, "nominal_atomic_percent": {"Ga": 6.44, "In": 20.83, "O": 62.12, "Sn": 10.61}, "method": "The learned potential PET-MAD-S 1.6 cooled 6 melts of about 100 atoms (starting temperature 3400 to 3900 K) at 75 to 260 K/ps, with its pressure corrected to DFT's, to 45% of their starting temperature, and then to 300 K in a few ps. r²SCAN+rVV10 then relaxed each glass's atoms and volume at 0 K. Springs kept the hot anions from pairing. So fast a quench leaves more disorder than a real glass has, and the composition may really crystallise or unmix. VASP then calculated the cells in r²SCAN+rVV10 at one k-point, without spin. A cell counts as relaxed if no force is over 0.15 eV/Å. A learned potential proposes how the ions follow a strain or a field, and directions in which it slides are pinned. That can leave one cell's modulus a fifth too high. The moduli are Voigt's averages, an upper bound. Neighbours are counted within 1.32 times the cation's usual distance to its three nearest anions, and their means are over the cations. The mean bond length averages each kind of bond's median. The formation energy is from the elements' crystals and molecules, whose runs had their own cutoff and k-meshes, with no correction. The electrons' responses are plain r²SCAN's. ε∞ is from our DFT code, by perturbation theory on a 3×3×3 mesh, with the cells as VASP had relaxed them. The ions' part of κ is VASP's, with Born charges from a finite field at one k-point. The spectrum is VASP's, of independent electrons on a 3×3×3 mesh, with the empty bands raised by HSE06's shift. Tauc's line is fitted where α is 30,000 to 200,000 per cm, and no gap is given where it ends well below the cells' lowest transitions. The index is at 633 nm, from our DFT code's ε∞, with that spectrum's dispersion.", "check_against_measurements": {"summary": "Against measurements on dense films and bulk glasses of oxides and oxynitrides, this method's mean error, and its root-mean-square error in a change, were: density 1% low and 5% (45 cases); Young's modulus 18% low and 21% (29 cases); index 1% high and 3% (34 cases); dielectric constant κ 3% low and 37% (76 cases); Tauc gap 13% low and 23% (31 cases, and 1 with no value). Over amorphous materials of all sorts, they were 1% high and 2% for 50 bond lengths, and 1% high and 13% for 53 coordination numbers. No formation energy or thermal conductivity was compared. Those cases had ε∞ from VASP's finite field at one k-point, so the index and κ with our DFT code's ε∞ haven't been compared with measurements.", "properties": {"density": {"bar": "met", "least_change_taken_as_resolved": "12%"}, "Young's modulus": {"bar": "missed, with an error in a change of 21% (23% among films), against a bar of 11% and 64% for predicting no change", "least_change_taken_as_resolved": "26%"}, "refractive index": {"bar": "missed, with an error in a change of 4.1% among films, against a bar of 3.5% and 19% for predicting no change", "least_change_taken_as_resolved": "7%"}, "dielectric constant κ": {"bar": "missed, with an error in a change of 37% (45% among films), against a bar of 15% and 90% for predicting no change", "least_change_taken_as_resolved": "57%"}, "mean bond length": {"bar": "missed, with an error in a change of 2.7% among films, against a bar of 2% and 22% for predicting no change", "least_change_taken_as_resolved": "4%"}, "mean coordination number": {"bar": "missed, with an error in a change of 13% (15% among films), against a bar of 10% and 69% for predicting no change", "least_change_taken_as_resolved": "17%"}}}, "density_g_per_cm3": {"mean": 6.661, "standard_error": 0.044, "cells": 6}, "youngs_modulus_gpa": {"mean": 116.398, "standard_error": 5.006, "cells": 6}, "refractive_index": {"mean": 2.158, "standard_error": 0.007, "cells": 4}, "static_dielectric_constant": {"mean": 16.466, "standard_error": 0.494, "cells": 4}, "mean_coordination": {"mean": 5.592, "standard_error": 0.045, "cells": 6}, "mean_bond_length_angstrom": {"mean": 2.098, "standard_error": 0.002, "cells": 6}, "formation_energy_ev_per_atom": {"mean": -1.812, "standard_error": 0.007, "cells": 6}, "reuss_lower_bound_on_youngs_modulus_gpa": 106.449, "neighbours": {"Ga": {"O": {"number": 4.667, "median_distance_angstrom": 1.905}}, "In": {"O": {"number": 5.8, "median_distance_angstrom": 2.162}}, "O": {"Ga": {"number": 0.487, "median_distance_angstrom": 1.905}, "In": {"number": 1.939, "median_distance_angstrom": 2.162}, "Sn": {"number": 0.984, "median_distance_angstrom": 2.065}}, "Sn": {"O": {"number": 5.75, "median_distance_angstrom": 2.065}}}, "notes_on_the_results": {"remarks": ["1 of the 6 melts showed Bragg peaks at first, and ended amorphous only when cooled again, faster.", "HSE06's highest filled and lowest empty levels at Γ, which may be a defect's, lie 2.19, 2.19, 2.26, 2.11 eV apart in the cells. It puts the six levels on each side of the gap 1.10 eV further apart, on average, than r²SCAN does.", "No Tauc gap is given, since the fitted line ends below the cells' lowest transitions.", "The cells' own indices are 2.144, 2.150, 2.166, 2.172, and those cells' mean density is 6.625 g/cm³."]}, "run_times": ["r²SCAN response to a field in our DFT code, 4 runs (98 to 103 atoms): 25 to 34 s each on one H100."]}